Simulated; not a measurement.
{"formula": "Ba4Au3Ge20", "space_group": "Pm-3n", "property": "sound speeds, the Debye temperature, and rough estimates of the thermal conductivity", "method": {"name": "Christoffel's equation for sound, starting from the crystal as relaxed in r²SCAN", "program": "VASP 6.6.1", "in_general": "The elastic constants, from strained cells in the ground state's own method, give the speeds and the Debye temperature. Cahill's model gives the conductivity of a glass, and Slack's formula a rough one for the crystal, with no scattering calculated and the anharmonicity guessed from Poisson's ratio. In our test on 51 measured crystals, with r²SCAN's elastic constants, Slack's was typically off by a factor of 2.6, either way. The ground state's own program gives the stresses. Our own scripts fit the elastic constants to them, and apply the published formulas."}, "structure": {"cell": {"a": 10.843}, "sites": [["Ba", "2a", 0, 0, 0], ["Ba", "6c", 0.25, 0, 0.5], ["Au", "6d", 0.25, 0.5, 0], ["Ge", "16i", 0.1832, 0.1832, 0.1832], ["Ge", "24k", 0, 0.1169, 0.3085]], "relaxed_in": "r²SCAN", "starting_structure": "a calculated one from the Materials Project"}, "values": {"longitudinal_sound_speed_of_a_polycrystal_in_km/s": null, "shear_sound_speed_of_a_polycrystal_in_km/s": null, "Debye_mean_of_the_sound_speeds_in_km/s": null, "highest_sound_speed_in_any_direction_in_km/s": null, "lowest_sound_speed_in_any_direction_in_km/s": null, "acoustic_impedance_of_a_polycrystal_in_MRayl": null, "Debye_temperature_from_the_elastic_constants_in_K": null, "least_lattice_thermal_conductivity_at_300_K_by_Cahill's_model_in_W/(m_K)": null, "lattice_thermal_conductivity_at_300_K_by_Slack's_formula_in_W/(m_K)": null}, "notes_on_the_results": {"notes": ["Sound, from the elastic constants by VASP's r²SCAN: not settled, since a strained cell's calculation failed."]}, "run_times": {"this_calculation": ["The learned potential PET-OMat, finite-difference Hessian to precondition DFT's relaxation (54 atoms): 14 s on 4 vCPUs (AMD EPYC).", "VASP, r²SCAN relaxation in a fixed cell for the elastic constants, unfinished (54 atoms, 6×6×6 k-mesh): 5.0 h on 32 vCPUs (AMD EPYC).", "Together these used 160 vCPU-hours."]}}